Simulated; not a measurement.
{"step": "SiBr2N(CH3)2* → SiBrN(CH3)2* + Br*", "face": "C54-TiSi₂(131)", "about": "Part of a network of reactions for the thermal atomic layer deposition of TiSi2 on itself. The slab was cut from the crystal at rev-vdW-DF2's lattice (a = 4.805, b = 8.267, c = 8.541 Å), and is 7.5 Å thick, with its lowest 50% of atoms held and Si and Ti outermost. In rev-vdW-DF2 its surface energy is 10% above that of the lowest face that was tried, (111), at chemical potentials midway between those of the film's equilibria with its two neighbouring solids. In rev-vdW-DF2's tests of this slab with Cl, CO and an adatom, a finer k-mesh than the energies' moved an energy of adsorption by up to 0.01 eV (0.8%), a wider cell (where the site was the same) by 0.008 eV (0.5%), and more held layers by 0.01 eV (0.7%), where the percentages are of those energies' mean size. By rev-vdW-DF2's static energies this ending would take up more Si even at the film's Si-poor limit, so a lone fragment here binds to a face that would probably be partly covered. The film is taken to be this form of the crystal, though it may grow in another, or be amorphous.", "method": "Plane-wave PAW DFT in our DFT code. rev-vdW-DF2 made the structures and vibrations, from starts that learned potentials proposed, and r²SCAN+rVV10, optB88-vdW and RPBE are single points on those structures. optB88-vdW is close kin to rev-vdW-DF2, so their agreement shows little, and RPBE has no dispersion, so it binds large fragments too weakly. A star marks what is adsorbed. Each fragment is alone in its cell on a clean face, where a film that grows is crowded and rough. Energies are electronic, with no zero-point energy unless they say so. The slab is Ti24Si48, with its lowest 36 atoms held, in a cell of 1.11 nm² by 25 Å, with a dipole correction. Its k-mesh is 2×2 shifted for structures and 3×3 shifted for energies, which are extrapolated from a Gaussian smearing of 0.2 eV. Each energy had a search for lower electronic states. rev-vdW-DF2's also tested for a magnet, and the other methods have spin only where it found one. Wavenumbers are with the slab held still, so by the reduced mass the stretch of a bond to one of its atoms is too low, by up to about half where that atom is much the lighter. Reactants and products are each at their lowest found, and apart, from runs that aren't among those timed here. Atoms count as bonded within 1.22 times the sum of their covalent radii plus 0.1 Å, and hollows of different stacking aren't told apart.", "search": "The learned potential PET-MAD began 18 scans and 40 guesses with the bonds half made, and refined the lowest, which it also tried at 24 other places. Another learned potential climbed from 32 copies of the lowest tops. A second search began from a low pose of SiBr2N(CH3)2* that DFT had relaxed, and DFT also tried pulling that apart. DFT tried 1 of the lowest paths, and a lower one may exist. Moves between sites and conformers are taken to be faster than the step. One calculator jumped between all these structures, which is the likely cause of any warning on its trajectory's energy.", "known_errors": ["Against 15 barriers of small molecules on Ru, Rh, Ir and NiAl, derived from measurements (three are those of functionals that match molecular beams, one of them RPBE), the mean absolute error was 0.41 eV (46% of the mean size) in rev-vdW-DF2, 0.50 (55%) in r²SCAN+rVV10, 0.35 (39%) in optB88-vdW and 0.16 (18%) in RPBE. On average rev-vdW-DF2 put the 7 from the gas 0.56 eV (77%) too low, the 5 splittings on the surface 0.29 eV (31%) too low and the 3 recombinations 0.28 eV (22%) too high. In rev-vdW-DF2, 29 differences between them of over 0.2 eV (0.87 on average) were 58% off, and 86% had the right sign. So rev-vdW-DF2 missed our pass mark (0.2 eV and 25%, with differences under 50% off and 85% right in sign). RPBE met it. Trends between faces are barely tested. No measured case had a halogen, a precursor or a large ligand, or was on Mo or a silicide.", "A random 162 steps were searched again on PET-MAD alone, about three times as hard and from another seed. In rev-vdW-DF2 its top was over 0.1 eV lower (about 14% of a typical barrier) in 24, and that much higher in 11. Only 10 of the lower ones were converged saddles that lead to the products, and those were at most 0.5 eV lower.", "As a test of the program alone, VASP made r²SCAN+rVV10 single points on the same structures for 1099 steps of smaller fragments without spin. Its barriers differed from our DFT code's by a mean 0.004 eV (0.6% of their mean size), and by at most 0.03."], "outcome": "The top is a saddle that was converged on DFT's forces, with a negative curvature along its mode. DFT relaxations from its two sides gave the structures before and after it. Those could stop at 0.05 eV/Å, so either may be a shelf and no true minimum.", "top_above_the_reactants_eV": {"rev-vdW-DF2": 0.01, "r²SCAN+rVV10": -0.01, "optB88-vdW": 0.0, "RPBE": 0.16, "range": "0.17 eV, of values near zero (0.02 eV without RPBE)"}, "reaction_energy_eV": {"rev-vdW-DF2": -0.58, "r²SCAN+rVV10": -0.6, "optB88-vdW": -0.56, "RPBE": -0.39, "range": "0.21 eV, 39% of their mean size (0.04 eV without RPBE)", "signs": "agree"}, "rates": {"about": "By transition-state theory, at kT/h over the highest in free energy of the top and the two sides, with no tunnelling, diffusion or count of equivalent paths. Where two fragments meet, a constant is per site, and is to be multiplied by both coverages. The adsorbate's atoms vibrate harmonically on a rigid slab, with imaginary modes and those under 50 cm⁻¹ raised to that, which understates the entropy of what is loosely bound.", "°C": [200, 300, 400], "forward": {"rev-vdW-DF2_zero_point_change_to_the_top_eV": 0.02, "rev-vdW-DF2_prefactor_over_the_top_at_300_°C_per_s": "1.3e+11", "log10_rate_constant_per_s": {"rev-vdW-DF2": [10.9, 10.9, 10.9], "r²SCAN+rVV10": [11.0, 11.0, 11.0], "optB88-vdW": [10.9, 10.9, 10.9], "RPBE": [9.2, 9.5, 9.7], "range": [1.8, 1.5, 1.3], "range_without_RPBE": [0.1, 0.1, 0.1]}}, "backward": {"rev-vdW-DF2_zero_point_change_to_the_top_eV": 0.01, "rev-vdW-DF2_prefactor_over_the_top_at_300_°C_per_s": "1.1e+12", "log10_rate_constant_per_s": {"rev-vdW-DF2": [5.7, 6.8, 7.6], "r²SCAN+rVV10": [5.6, 6.8, 7.5], "optB88-vdW": [5.9, 7.0, 7.7], "RPBE": [6.1, 7.1, 7.9], "range": [0.5, 0.3, 0.4], "range_without_RPBE": [0.3, 0.2, 0.2]}}}, "in_rev-vdW-DF2": {"apart": {"SiBr2N(CH3)2*": "Si to 1 Si and 1 Ti; Br to 1 Ti (×2)", "Br*": "Br to 1 Ti", "SiBrN(CH3)2*": "N to 1 Ti; Si to 2 Si and 2 Ti; Br to 1 Ti"}, "along_the_path": {"before": {"eV_against_the_top_on_the_structures_mesh": 0.0, "parting_Si10–Br12_Å": 2.64, "bonded": "N to 1 Ti; Si to 2 Ti; Br to 1 Ti"}, "top": {"eV_against_the_top_on_the_structures_mesh": 0.0, "parting_Si10–Br12_Å": 2.79, "bonded": "N to 1 Ti; Si to 2 Ti; Br to 1 Ti"}, "after": {"eV_against_the_top_on_the_structures_mesh": -0.59, "parting_Si10–Br12_Å": 5.14, "bonded": "N to 1 Ti; Si to 1 Si and 2 Ti; Br to 1 Ti"}}, "at_the_top": {"bonds_to_the_slab_Å": {"N5–Ti(s)": [2.22], "Si10–Ti(s)": [2.55, 2.89], "Br12–Ti(s)": [2.58]}, "own_bonds_Å": {"C1–N5": 1.5, "N5–C6": 1.49, "N5–Si10": 1.87, "Si10–Br11": 2.3, "Si10–Br12": 2.79}, "bader_charge_e": -0.75, "bader_charges_e": {"C1": 0.27, "N5": -1.4, "C6": 0.28, "Si10": 1.16, "Br11": -0.64, "Br12": -0.56}, "work_function_eV": {"clean": 4.38, "with_it": 4.47}, "d_band_centre_of_the_bonded_atoms_when_clean_eV": 1.04, "largest_move_of_a_slab_atom_Å": 0.13, "wavenumbers_cm-1": "41i 38 45 57 73 111 127 150 173 182 182 258 297 315 369 392 469 527 872 991 1070 1079 1132 1196 1386 1413 1419 1429 1438 1448 2917 2920 2980 2986 3011 3057", "structure_Å": "C1 0.00 0.00 2.89; H2 0.06 1.09 2.77; H3 0.90 -0.46 2.46; H4 -0.04 -0.25 3.96; N5 -1.23 -0.50 2.20; C6 -2.39 0.04 2.96; H7 -3.33 -0.20 2.47; H8 -2.39 -0.37 3.99; H9 -2.29 1.14 3.02; Si10 -1.13 -2.32 1.80; Br11 -0.38 -3.23 3.76; Br12 -3.80 -2.86 2.40; Ti(s) -1.21 -0.03 0.03; Ti(s) -0.32 -2.99 -0.53; Ti(s) -4.81 -3.26 0.06"}}, "doubts": ["Some of these results are doubtful; see the notes after them."], "notes_on_the_results": {"doubts": ["SiBr2N(CH3)2* is 0.25 eV higher in rev-vdW-DF2 in the lowest pose found with no bond past the usual limit.", "SiBrN(CH3)2* has a pose 0.74 eV lower in rev-vdW-DF2 that counts as broken, though its Si–Br distance is only 3.14 Å, so its energy depends on where a bond is taken to end."]}, "run_times": ["a search for a fragment's poses with the learned potential PET-MAD (84 atoms): 845 s on 16 vCPUs (AMD EPYC).", "a search for a step's saddles with the learned potential PET-MAD, 2 runs (84 atoms): 574 to 1,081 s each on 16 vCPUs (AMD EPYC, Intel Xeon).", "rev-vdW-DF2 search for a saddle and its ends in our DFT code, with the learned potential PET-MAD choosing the steps, 3 runs (84 atoms): 294 to 2,157 s each on 16 vCPUs (AMD EPYC, Intel Xeon).", "rev-vdW-DF2 relaxation of a slab in our DFT code (72 atoms): 31 s on 16 vCPUs (AMD EPYC).", "rev-vdW-DF2 single point on a slab in our DFT code, with a search for lower electronic states, 3 runs (72 to 84 atoms): 14 to 753 s each on 16 vCPUs (AMD EPYC, Intel Xeon).", "r²SCAN+rVV10 single point on a slab in our DFT code, with a search for lower electronic states, 2 runs (72 to 84 atoms): 94 to 104 s each on 16 vCPUs (AMD EPYC).", "optB88-vdW single point on a slab in our DFT code, with a search for lower electronic states, 2 runs (72 to 84 atoms): 31 to 35 s each on 16 vCPUs (AMD EPYC).", "RPBE single point on a slab in our DFT code, with a search for lower electronic states, 2 runs (72 to 84 atoms): 40 to 74 s each on 16 vCPUs (Intel Xeon).", "searches for saddles and their ends with a learned potential, and not DFT (84 atoms): 35 s on one shared H100.", "rev-vdW-DF2 force constants of an adsorbate by finite differences in our DFT code, 2 runs (84 atoms): 383 to 433 s each on 16 vCPUs (AMD EPYC)."]}